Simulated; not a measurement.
{"series": "Selective deposition: Hf(NMe₂)₄ [tetrakis(dimethylamido)hafnium] on a layer of each inhibitor on bare tetragonal W₂N(001), of the β-Mo₂N type", "what_changes": "the inhibitor", "about": "These values are gathered from the members' own records, and the series may have further members that aren't given here. A pair of members is compared in the methods that have both. The methods disagree on it if two put it in opposite orders, each by more than any stated margin, and it's otherwise too close to tell if one is within that margin. Signs are counted likewise. A percentage is null where the mean size is within the margin. Agreement between methods doesn't show that they're right.", "quantities": [{"quantity": "the whole precursor's adsorption energy on the full layer, in eV", "methods_and_checks": ["Plane-wave PAW DFT on slabs in the DFT code. Learned potentials proposed the structures, r²SCAN+rVV10 converged them, and any other method is a single point on those. Energies have no zero-point terms. Each member has the fastest of its searched reactions, by transition-state theory at 250 °C and 10 Pa, so the sort can change along the series. A product can fall back until its by-product leaves, or until a further step uses it up, which is assumed to take a second. An H atom that splits off an arriving molecule on a metal is assumed not to return. The layer is one packing in a small periodic cell, on an ideal slab, and a missing molecule repeats in every cell. A real layer has a range of gaps, and boundaries and dirt, and can spread aside to make room. A co-reactant can also change it, as by hydrolysing a silane's remaining ligands. So these numbers don't say whether a real film grows. No barrier in a layer has been checked against a measurement. Forty cases on layers were searched again, from another seed and with twice the effort. In r²SCAN+rVV10, 76 bound states moved by 0.06 eV on average (5% of the binding), and three were lower by 0.2 to 0.9 eV. 126 reactions' tops moved by 0.15 eV (13% of their mean distance from the gas's level): 12 were lower by 0.2 to 1.3 eV, and 14 higher by 0.2 to 1.0. So the fastest rate at 250 °C moved over a hundredfold on 17 of 75 faces. Both searches share their potentials and their rules for sites, and can miss the same path. These are calculated steps on ideal slabs, and no forecast of whether or where a film grows, even where the methods agree. A rule that we built on such steps called 22 of 50 published cases of selective deposition rightly (44%), where always saying “no selectivity” gets 25."], "members": [{"member": "SiMe₃(NMe₂) [(dimethylamino)trimethylsilane]", "r²SCAN+rVV10": -1.08, "rev-vdW-DF2": -0.86, "optB88-vdW": -1.23}, {"member": "aniline", "r²SCAN+rVV10": -0.91, "rev-vdW-DF2": -0.77, "optB88-vdW": -1.07}], "agreement": {"margin": 0.1, "all methods": {"on_each_member's_sign": {"agree": 2, "disagree": 0}, "on_each_pair's_order": {"agree": 0, "disagree": 0, "too_close_to_tell": 1}}, "rev-vdW-DF2 against r²SCAN+rVV10": {"on_each_member's_sign": {"agree": 2, "disagree": 0}, "on_each_pair's_order": {"agree": 0, "disagree": 0, "too_close_to_tell": 1}, "mean_difference": 0.18, "mean_absolute_difference_as_percent_of_the_mean_size": 18.1, "mean_absolute_difference_in_changes_between_members_as_percent_of_their_mean_size": 47.1}, "optB88-vdW against r²SCAN+rVV10": {"on_each_member's_sign": {"agree": 2, "disagree": 0}, "on_each_pair's_order": {"agree": 1, "disagree": 0}, "mean_difference": -0.155, "mean_absolute_difference_as_percent_of_the_mean_size": 15.6, "mean_absolute_difference_in_changes_between_members_as_percent_of_their_mean_size": 5.9}}}, {"quantity": "the energy of the fastest reaction's top on the full layer, from the reactants, in eV", "methods_and_checks": ["Plane-wave PAW DFT on slabs in the DFT code. Learned potentials proposed the structures, r²SCAN+rVV10 converged them, and any other method is a single point on those. Energies have no zero-point terms. Each member has the fastest of its searched reactions, by transition-state theory at 250 °C and 10 Pa, so the sort can change along the series. A product can fall back until its by-product leaves, or until a further step uses it up, which is assumed to take a second. An H atom that splits off an arriving molecule on a metal is assumed not to return. The layer is one packing in a small periodic cell, on an ideal slab, and a missing molecule repeats in every cell. A real layer has a range of gaps, and boundaries and dirt, and can spread aside to make room. A co-reactant can also change it, as by hydrolysing a silane's remaining ligands. So these numbers don't say whether a real film grows. No barrier in a layer has been checked against a measurement. Forty cases on layers were searched again, from another seed and with twice the effort. In r²SCAN+rVV10, 76 bound states moved by 0.06 eV on average (5% of the binding), and three were lower by 0.2 to 0.9 eV. 126 reactions' tops moved by 0.15 eV (13% of their mean distance from the gas's level): 12 were lower by 0.2 to 1.3 eV, and 14 higher by 0.2 to 1.0. So the fastest rate at 250 °C moved over a hundredfold on 17 of 75 faces. Both searches share their potentials and their rules for sites, and can miss the same path. These are calculated steps on ideal slabs, and no forecast of whether or where a film grows, even where the methods agree. A rule that we built on such steps called 22 of 50 published cases of selective deposition rightly (44%), where always saying “no selectivity” gets 25."], "members": [{"member": "SiMe₃(NMe₂) [(dimethylamino)trimethylsilane]", "note": "Hf(NMe₂)₄ → C₈H₂₃HfN₄* + H*, by C–H scission, on the face's metal atoms.", "r²SCAN+rVV10": -0.32, "rev-vdW-DF2": 0.01, "optB88-vdW": -0.31}, {"member": "aniline", "note": "[C₆H₅N]H* + Hf(NMe₂)₄ → [C₆H₅N]Hf(NMe₂)₃* + HNMe₂, where the inhibitor's group is in square brackets. Somewhere on its path other bonds changed too, or an inhibitor was pushed up.", "r²SCAN+rVV10": 0.0, "rev-vdW-DF2": 0.09, "optB88-vdW": -0.27}], "agreement": {"margin": 0.1, "all methods": {"on_each_member's_sign": {"agree": 0, "disagree": 0, "too_close_to_tell": 2}, "on_each_pair's_order": {"agree": 0, "disagree": 0, "too_close_to_tell": 1}}, "rev-vdW-DF2 against r²SCAN+rVV10": {"on_each_member's_sign": {"agree": 0, "disagree": 0, "too_close_to_tell": 2}, "on_each_pair's_order": {"agree": 0, "disagree": 0, "too_close_to_tell": 1}, "mean_difference": 0.21, "mean_absolute_difference_as_percent_of_the_mean_size": 131.3, "mean_absolute_difference_in_changes_between_members_as_percent_of_their_mean_size": 75.0}, "optB88-vdW against r²SCAN+rVV10": {"on_each_member's_sign": {"agree": 1, "disagree": 0, "too_close_to_tell": 1}, "on_each_pair's_order": {"agree": 0, "disagree": 0, "too_close_to_tell": 1}, "mean_difference": -0.13, "mean_absolute_difference_as_percent_of_the_mean_size": 87.5, "mean_absolute_difference_in_changes_between_members_as_percent_of_their_mean_size": 87.5}}}, {"quantity": "the whole precursor's adsorption energy on the layer with one molecule missing, in eV", "methods_and_checks": ["Plane-wave PAW DFT on slabs in the DFT code. Learned potentials proposed the structures, r²SCAN+rVV10 converged them, and any other method is a single point on those. Energies have no zero-point terms. Each member has the fastest of its searched reactions, by transition-state theory at 250 °C and 10 Pa, so the sort can change along the series. A product can fall back until its by-product leaves, or until a further step uses it up, which is assumed to take a second. An H atom that splits off an arriving molecule on a metal is assumed not to return. The layer is one packing in a small periodic cell, on an ideal slab, and a missing molecule repeats in every cell. A real layer has a range of gaps, and boundaries and dirt, and can spread aside to make room. A co-reactant can also change it, as by hydrolysing a silane's remaining ligands. So these numbers don't say whether a real film grows. No barrier in a layer has been checked against a measurement. Forty cases on layers were searched again, from another seed and with twice the effort. In r²SCAN+rVV10, 76 bound states moved by 0.06 eV on average (5% of the binding), and three were lower by 0.2 to 0.9 eV. 126 reactions' tops moved by 0.15 eV (13% of their mean distance from the gas's level): 12 were lower by 0.2 to 1.3 eV, and 14 higher by 0.2 to 1.0. So the fastest rate at 250 °C moved over a hundredfold on 17 of 75 faces. Both searches share their potentials and their rules for sites, and can miss the same path. These are calculated steps on ideal slabs, and no forecast of whether or where a film grows, even where the methods agree. A rule that we built on such steps called 22 of 50 published cases of selective deposition rightly (44%), where always saying “no selectivity” gets 25."], "members": [{"member": "SiMe₃(NMe₂) [(dimethylamino)trimethylsilane]", "r²SCAN+rVV10": -1.16, "rev-vdW-DF2": -0.68, "optB88-vdW": -0.94}, {"member": "aniline", "r²SCAN+rVV10": -2.44, "rev-vdW-DF2": -1.89, "optB88-vdW": -2.1}], "agreement": {"margin": 0.1, "all methods": {"on_each_member's_sign": {"agree": 2, "disagree": 0}, "on_each_pair's_order": {"agree": 1, "disagree": 0}}, "rev-vdW-DF2 against r²SCAN+rVV10": {"on_each_member's_sign": {"agree": 2, "disagree": 0}, "on_each_pair's_order": {"agree": 1, "disagree": 0}, "mean_difference": 0.515, "mean_absolute_difference_as_percent_of_the_mean_size": 28.6, "mean_absolute_difference_in_changes_between_members_as_percent_of_their_mean_size": 5.5}, "optB88-vdW against r²SCAN+rVV10": {"on_each_member's_sign": {"agree": 2, "disagree": 0}, "on_each_pair's_order": {"agree": 1, "disagree": 0}, "mean_difference": 0.28, "mean_absolute_difference_as_percent_of_the_mean_size": 15.6, "mean_absolute_difference_in_changes_between_members_as_percent_of_their_mean_size": 9.4}}}, {"quantity": "the energy of the fastest reaction's top on the layer with one molecule missing, from the reactants, in eV", "methods_and_checks": ["Plane-wave PAW DFT on slabs in the DFT code. Learned potentials proposed the structures, r²SCAN+rVV10 converged them, and any other method is a single point on those. Energies have no zero-point terms. Each member has the fastest of its searched reactions, by transition-state theory at 250 °C and 10 Pa, so the sort can change along the series. A product can fall back until its by-product leaves, or until a further step uses it up, which is assumed to take a second. An H atom that splits off an arriving molecule on a metal is assumed not to return. The layer is one packing in a small periodic cell, on an ideal slab, and a missing molecule repeats in every cell. A real layer has a range of gaps, and boundaries and dirt, and can spread aside to make room. A co-reactant can also change it, as by hydrolysing a silane's remaining ligands. So these numbers don't say whether a real film grows. No barrier in a layer has been checked against a measurement. Forty cases on layers were searched again, from another seed and with twice the effort. In r²SCAN+rVV10, 76 bound states moved by 0.06 eV on average (5% of the binding), and three were lower by 0.2 to 0.9 eV. 126 reactions' tops moved by 0.15 eV (13% of their mean distance from the gas's level): 12 were lower by 0.2 to 1.3 eV, and 14 higher by 0.2 to 1.0. So the fastest rate at 250 °C moved over a hundredfold on 17 of 75 faces. Both searches share their potentials and their rules for sites, and can miss the same path. These are calculated steps on ideal slabs, and no forecast of whether or where a film grows, even where the methods agree. A rule that we built on such steps called 22 of 50 published cases of selective deposition rightly (44%), where always saying “no selectivity” gets 25."], "members": [{"member": "SiMe₃(NMe₂) [(dimethylamino)trimethylsilane]", "note": "Hf(NMe₂)₄ → C₈H₂₃HfN₄* + H*, by C–H scission, on the face's metal atoms.", "r²SCAN+rVV10": -0.95, "rev-vdW-DF2": -0.45, "optB88-vdW": -0.65}, {"member": "aniline", "note": "Hf(NMe₂)₄ → C₈H₂₃HfN₄* + H*, by C–H scission, on the face's metal atoms.", "r²SCAN+rVV10": -2.0, "rev-vdW-DF2": -1.52, "optB88-vdW": -1.7}], "agreement": {"margin": 0.1, "all methods": {"on_each_member's_sign": {"agree": 2, "disagree": 0}, "on_each_pair's_order": {"agree": 1, "disagree": 0}}, "rev-vdW-DF2 against r²SCAN+rVV10": {"on_each_member's_sign": {"agree": 2, "disagree": 0}, "on_each_pair's_order": {"agree": 1, "disagree": 0}, "mean_difference": 0.49, "mean_absolute_difference_as_percent_of_the_mean_size": 33.2, "mean_absolute_difference_in_changes_between_members_as_percent_of_their_mean_size": 1.9}, "optB88-vdW against r²SCAN+rVV10": {"on_each_member's_sign": {"agree": 2, "disagree": 0}, "on_each_pair's_order": {"agree": 1, "disagree": 0}, "mean_difference": 0.3, "mean_absolute_difference_as_percent_of_the_mean_size": 20.3, "mean_absolute_difference_in_changes_between_members_as_percent_of_their_mean_size": 0.0}}}]}